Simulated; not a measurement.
{"material": "amorphous Ta₀.₈Dy₀.₂O₂.₃ on 4H-SiC", "family": "amorphous insulators on GaN and silicon carbide", "design": {"channel": "4H-SiC", "host": "Ta", "guest": "Dy", "share": 0.2, "nitrogen": 0}, "what": "one cell of amorphous Ta₀.₈Dy₀.₂O₂.₃", "formula": "Dy6Ta24O69", "method": "Quenched from the melt with the learned potential PET-MAD, which also gave the vibrations, and relaxed with its cell in r²SCAN (our DFT code). The gap with vibrations is from one snapshot, so its difference from the gap at rest is noisy. A gap is at Γ. It passes over one filled level for every 20 anions, and up to as many empty ones that are spread over fewer than ten atoms. The optical permittivity is from r²SCAN in VASP.", "check_against_measurements": {"summary": "Barriers for holes were compared with 18 photoemission values from three groups, mostly of simple oxides on GaN. A change of insulator within one group's values was 0.63 eV off, against 1.03 eV for predicting no change, but among the metal oxides alone it was hardly better than predicting no change. Barriers for electrons failed the same check (1.6 eV off, no better than no change), and oxynitrides, the interface's own dipole and the other properties are unchecked.", "properties": {"barrier for holes": {"bar": "missed, with an error in a change of 0.63 eV, where 0.5 was allowed and predicting no change gives 1.03", "least_change_taken_as_resolved": "0.65 eV"}}, "failed": {"barrier for electrons": "an error in a change of 1.63 eV, against a bar of 0.50 and 1.60 for predicting no change"}}, "known_limit": "Against 12 measured cases on GaN and SiC, ten of this method's conduction edges were within about 0.8 eV, as often high as low. MgO's was about 3 eV too low, and that of an oxide of Al and Ti 1.5 eV too high. So a change in the barrier for electrons between insulators was no better than predicting none. Where our DFT code holds a lanthanide's 4f shell in the core, it uses pslibrary's PAW files with an added f projector. That projector was set by agreement with VASP, so a repeat in VASP isn't wholly independent.", "caveats": ["The learned potential treated Dy as Y. DFT has Dy with its 4f shell in the core, so the edges leave out any 4f levels.", "By our own rule, a cell is partly crystallised if its cations' strongest Bragg peak is over half a perfect crystal's. Glassy ones have 0.15 to 0.4 of it, and some lie between.", "The hybrid's gaps of these glasses can miss those of real films by about 2 eV either way. Silica's is 9.9 eV against a measured 8.9 (Afanas'ev and Stesmans, 2000), and MgO's barriers on GaN are 2.3 eV for holes and 0.1 for electrons, against a measured 1.2 and 2.8 (Supardan and colleagues, 2019)."], "quench_ps": 14.1, "partly_crystallised": false, "density_g_cm3": 6.726, "optical_permittivity_zz": 3.769, "gap_ev": {"r2scan": 4.388, "hse06": 5.481, "dielectric_dependent_pbe0": 6.397, "dielectric_dependent_pbe0_with_vibrations": 6.113}, "cations": {"Dy": {"anions_around": 7.333, "median_bond_angstrom": 2.332}, "Ta": {"anions_around": 5.208, "median_bond_angstrom": 1.931}}, "largest_force_left_ev_angstrom": 0.026, "structure_from_learned_potential": {"lattice_angstrom": [[11.672, 0.0, 0.0], [0.0, 11.672, 0.0], [0.0, 0.0, 11.672]], "sites_fractional": [["Dy", 0.946, 0.0467, 0.1046], ["Ta", 0.5199, 0.4452, 0.3839], ["Dy", 0.7408, 0.2073, 0.2931], ["Ta", 0.1384, 0.304, 0.5976], ["Ta", 0.4388, 0.1483, 0.0978], ["O", 0.242, 0.0949, 0.37], ["O", 0.5757, 0.2014, 0.1687], ["Ta", 0.1437, 0.852, 0.9759], ["O", 0.7016, 0.3632, 0.0305], ["O", 0.4396, 0.1819, 0.7638], ["O", 0.8617, 0.7222, 0.9792], ["O", 0.0044, 0.9449, 0.942], ["O", 0.4867, 0.9247, 0.7982], ["Ta", 0.5726, 0.9557, 0.4386], ["O", 0.0757, 0.7544, 0.8663], ["O", 0.712, 0.8528, 0.4203], ["O", 0.1565, 0.1405, 0.5994], ["O", 0.1438, 0.9725, 0.1045], ["O", 0.3171, 0.9968, 0.6723], ["O", 0.477, 0.3988, 0.7094], ["O", 0.8301, 0.0201, 0.7611], ["O", 0.4347, 0.7349, 0.4126], ["Dy", 0.3541, 0.5515, 0.6541], ["O", 0.5813, 0.3324, 0.4885], ["Ta", 0.0772, 0.8232, 0.5913], ["O", 0.3548, 0.5319, 0.8797], ["Ta", 0.041, 0.6022, 0.7914], ["Ta", 0.12, 0.4529, 0.0567], ["O", 0.5912, 0.5893, 0.349], ["O", 0.2816, 0.183, 0.1344], ["O", 0.4072, 0.4939, 0.4835], ["O", 0.838, 0.2295, 0.6074], ["O", 0.5094, 0.5199, 0.0701], ["O", 0.1589, 0.3048, 0.4353], ["O", 0.6561, 0.7206, 0.1536], ["Ta", 0.7982, 0.7868, 0.1066], ["Ta", 0.8563, 0.9061, 0.3832], ["O", 0.9804, 0.7187, 0.6793], ["O", 0.6179, 0.0935, 0.3893], ["O", 0.2167, 0.6713, 0.3422], ["Ta", 0.2902, 0.7965, 0.4286], ["O", 0.791, 0.9332, 0.0562], ["O", 0.6334, 0.9753, 0.5911], ["O", 0.1874, 0.9218, 0.4953], ["Ta", 0.2866, 0.0643, 0.527], ["Ta", 0.2289, 0.7154, 0.1864], ["Ta", 0.512, 0.2671, 0.6264], ["O", 0.4483, 0.0605, 0.9681], ["Ta", 0.8544, 0.2905, 0.9988], ["O", 0.2592, 0.3687, 0.6727], ["O", 0.9655, 0.1714, 0.9607], ["Ta", 0.3663, 0.0456, 0.8197], ["O", 0.8206, 0.1924, 0.124], ["O", 0.2571, 0.8666, 0.2724], ["O", 0.8539, 0.0314, 0.2851], ["O", 0.2206, 0.7284, 0.5661], ["O", 0.4442, 0.3944, 0.2555], ["Ta", 0.7611, 0.0774, 0.6338], ["Ta", 0.239, 0.0461, 0.2168], ["O", 0.1019, 0.4035, 0.2168], ["O", 0.6608, 0.3827, 0.2643], ["O", 0.4056, 0.9461, 0.4649], ["O", 0.8491, 0.0137, 0.5132], ["O", 0.3968, 0.1842, 0.5388], ["O", 0.9577, 0.3977, 0.0487], ["Dy", 0.0761, 0.0869, 0.8231], ["O", 0.5512, 0.8786, 0.2898], ["Ta", 0.061, 0.2806, 0.3081], ["O", 0.2343, 0.9447, 0.8813], ["O", 0.0075, 0.3965, 0.5792], ["O", 0.0484, 0.9365, 0.6956], ["O", 0.0694, 0.5556, 0.9447], ["O", 0.1696, 0.5647, 0.72], ["O", 0.3989, 0.0212, 0.1971], ["O", 0.4782, 0.6901, 0.6879], ["O", 0.9112, 0.2858, 0.3443], ["O", 0.2461, 0.1587, 0.8521], ["O", 0.2442, 0.5616, 0.1082], ["Ta", 0.5383, 0.7213, 0.2693], ["Dy", 0.346, 0.328, 0.8557], ["Dy", 0.8855, 0.8436, 0.8259], ["O", 0.1988, 0.353, 0.9748], ["O", 0.0928, 0.7563, 0.1197], ["O", 0.8205, 0.3003, 0.837], ["O", 0.5081, 0.7137, 0.9349], ["O", 0.7081, 0.7895, 0.7824], ["O", 0.4086, 0.6932, 0.1797], ["O", 0.4514, 0.3001, 0.0191], ["Ta", 0.9061, 0.3395, 0.7043], ["Ta", 0.5516, 0.7813, 0.7934], ["O", 0.9188, 0.4981, 0.7588], ["Ta", 0.3982, 0.617, 0.0041], ["O", 0.9812, 0.8286, 0.4639], ["Ta", 0.5718, 0.3744, 0.1251], ["O", 0.2866, 0.7593, 0.0179], ["O", 0.0412, 0.2623, 0.7442], ["O", 0.8816, 0.8054, 0.2448], ["O", 0.6401, 0.1883, 0.6724], ["O", 0.0764, 0.1426, 0.2272]]}, "structure_after_r2scan": {"lattice_angstrom": [[11.408, -0.098, 0.063], [-0.098, 11.892, -0.182], [0.063, -0.182, 11.691]], "sites_fractional": [["Dy", 0.9417, 0.0494, 0.1058], ["Ta", 0.5232, 0.4473, 0.3857], ["Dy", 0.7374, 0.2144, 0.2991], ["Ta", 0.1389, 0.3003, 0.5999], ["Ta", 0.4441, 0.1462, 0.0954], ["O", 0.2396, 0.0903, 0.3693], ["O", 0.5749, 0.2062, 0.175], ["Ta", 0.1441, 0.8532, 0.9754], ["O", 0.7002, 0.3622, 0.0339], ["O", 0.4398, 0.1807, 0.7593], ["O", 0.8626, 0.729, 0.9699], ["O", 0.0059, 0.9465, 0.9407], ["O", 0.4791, 0.9174, 0.7955], ["Ta", 0.5714, 0.9574, 0.4372], ["O", 0.0797, 0.7539, 0.8638], ["O", 0.7126, 0.8551, 0.413], ["O", 0.1466, 0.1384, 0.6005], ["O", 0.1372, 0.9695, 0.1096], ["O", 0.3107, 0.0003, 0.6721], ["O", 0.4826, 0.394, 0.7118], ["O", 0.8341, 0.0246, 0.7609], ["O", 0.4367, 0.7395, 0.4178], ["Dy", 0.3597, 0.5401, 0.666], ["O", 0.5822, 0.331, 0.4842], ["Ta", 0.0692, 0.8176, 0.5894], ["O", 0.3585, 0.5275, 0.8805], ["Ta", 0.0387, 0.6026, 0.7913], ["Ta", 0.1202, 0.4555, 0.0556], ["O", 0.5912, 0.5918, 0.3519], ["O", 0.2848, 0.1812, 0.1365], ["O", 0.4099, 0.4905, 0.4914], ["O", 0.8436, 0.2259, 0.6078], ["O", 0.5097, 0.5186, 0.0713], ["O", 0.1633, 0.3016, 0.4371], ["O", 0.6611, 0.7192, 0.157], ["Ta", 0.8001, 0.7907, 0.1017], ["Ta", 0.86, 0.9103, 0.3783], ["O", 0.9739, 0.7155, 0.6802], ["O", 0.6176, 0.0938, 0.3928], ["O", 0.2145, 0.6751, 0.3371], ["Ta", 0.2871, 0.7973, 0.4273], ["O", 0.7837, 0.934, 0.0581], ["O", 0.6344, 0.9741, 0.5895], ["O", 0.1801, 0.9203, 0.4935], ["Ta", 0.2782, 0.0606, 0.5272], ["Ta", 0.2284, 0.7219, 0.1829], ["Ta", 0.5114, 0.2652, 0.6215], ["O", 0.4646, 0.0687, 0.959], ["Ta", 0.8523, 0.2871, 0.0018], ["O", 0.2606, 0.3635, 0.6813], ["O", 0.963, 0.169, 0.9613], ["Ta", 0.369, 0.0453, 0.8183], ["O", 0.8185, 0.195, 0.1288], ["O", 0.2584, 0.8669, 0.2712], ["O", 0.8559, 0.037, 0.2882], ["O", 0.2138, 0.7329, 0.5634], ["O", 0.44, 0.3995, 0.2588], ["Ta", 0.7656, 0.0764, 0.633], ["Ta", 0.2388, 0.0471, 0.2149], ["O", 0.105, 0.4056, 0.2149], ["O", 0.661, 0.3869, 0.2671], ["O", 0.4015, 0.948, 0.4643], ["O", 0.8577, 0.0125, 0.5143], ["O", 0.3901, 0.1824, 0.5377], ["O", 0.9549, 0.3984, 0.0483], ["Dy", 0.0704, 0.0875, 0.8193], ["O", 0.5469, 0.8791, 0.2884], ["Ta", 0.0656, 0.2858, 0.307], ["O", 0.2432, 0.943, 0.8879], ["O", 0.01, 0.3925, 0.585], ["O", 0.0442, 0.9298, 0.6986], ["O", 0.0726, 0.5523, 0.9401], ["O", 0.1679, 0.5659, 0.7136], ["O", 0.3997, 0.0175, 0.1837], ["O", 0.48, 0.6834, 0.6901], ["O", 0.9131, 0.2911, 0.3466], ["O", 0.2456, 0.1537, 0.8586], ["O", 0.2462, 0.5653, 0.1046], ["Ta", 0.5409, 0.722, 0.274], ["Dy", 0.3489, 0.3223, 0.858], ["Dy", 0.8884, 0.8463, 0.8193], ["O", 0.1988, 0.353, 0.9765], ["O", 0.0905, 0.7567, 0.1145], ["O", 0.8163, 0.2956, 0.8405], ["O", 0.5133, 0.7122, 0.9365], ["O", 0.7083, 0.7943, 0.7771], ["O", 0.412, 0.693, 0.1802], ["O", 0.452, 0.2981, 0.0224], ["Ta", 0.9037, 0.3384, 0.7097], ["Ta", 0.55, 0.7795, 0.7945], ["O", 0.9137, 0.497, 0.761], ["Ta", 0.4011, 0.6154, 0.0055], ["O", 0.9741, 0.8218, 0.4608], ["Ta", 0.5672, 0.3772, 0.1281], ["O", 0.2896, 0.7599, 0.0191], ["O", 0.0406, 0.2646, 0.7498], ["O", 0.8905, 0.8175, 0.2351], ["O", 0.6404, 0.1874, 0.6625], ["O", 0.0775, 0.1481, 0.2258]]}, "run_times": ["r²SCAN and HSE06 on the channel's crystal in our DFT code (8 atoms): 8 s on 16 vCPUs (Intel Xeon).", "melt, quench and vibrations of the glass with PET-MAD, 6 runs (99 atoms): 904 to 1,791 s each on 4 vCPUs (AMD EPYC, Intel Xeon).", "r²SCAN relaxation of the glass in our DFT code, 6 runs (99 atoms): 197 to 873 s each on 16 vCPUs (Intel Xeon).", "levels of the glass in our DFT code, once with HSE06 and twice with dielectric-dependent PBE0, 6 runs (99 atoms): 336 to 474 s each on 16 vCPUs (Intel Xeon).", "melt and quench of the insulator on the channel with PET-MAD, 10 runs (279 atoms): 509 to 1,966 s each on 16 vCPUs (AMD EPYC, Intel Xeon).", "r²SCAN relaxation of the stack in our DFT code, 10 runs (375 atoms): 226 to 794 s each on 16 vCPUs (Intel Xeon)."]}